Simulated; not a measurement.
{"formula": "Dy2O3", "space_group": "Ia-3", "property": "a dopant's or impurity's charge states, levels and formation energy", "of": {"defect": "Se on O's site"}, "series": ["Guests on O's site in Dy2O3 (Ia-3)", "Se on O's site in different crystals"], "results": {"r²SCAN": {"method": {"name": "r²SCAN supercell at one k-point, searched from several starting structures in PBEsol, corrected for its size, and set against HSE06's band edges, with the energies of the states that are stable or nearly so from a larger supercell of 160 atoms", "program": "VASP 6.6.1 for the supercells and the alignment of the band edges, and our DFT code for the host's permittivities, gap in HSE06 and competing phases, with our own scripts for the search, the relaxations and the size correction", "known_error": "As it's run here, against 16 measured levels of s and p elements on a site (12 in Si or Ge), this method was 0.09 eV off on average, or 7% of the gap (34% at worst), where guessing mid-gap is 31% off. That passed our mark. It gave no value for 2 more. The tests of the method as it's run here weren't blind: the calculation, and our rules for which values count, were refined after results on those cases had been seen, though nothing was fitted to them. Localised holes have come out as much as 0.8 eV too deep, which for Zn in Ga₂O₃ was 108% of the measured depth. Formation energies were checked only for 8 interstitial 3d metals in Si, and were 0.43 eV (16%) from measured ones on average, and mostly too low.", "formation_energies": "They are VASP's, all lowered by 0.39 eV, which is our DFT code's difference from it on single points at a charge of 0, each with its own elements. That is because VASP's PAW files here are lighter. For these runs in our DFT code, VASP's structures were stretched evenly by 0.67% in length, to its own lattice for this crystal. The codes' difference can change with the guest's valence and bonds, so at another charge most of that shift may not apply."}, "values": {"host_band_gap_in_HSE06_eV": 5.45, "stable_charges": [6, 4, 2, 1, 0, -1], "further_charges_may_be_stable": true, "transition_levels": [{"charges": "+6/+4", "above_valence_band_eV": 0.49, "below_conduction_band_eV": 4.96}, {"charges": "+4/+2", "above_valence_band_eV": 1.17, "below_conduction_band_eV": 4.28}, {"charges": "+2/+1", "rests_on": "the carrier's orbital in the distorted cell without it, which avoids self-interaction", "above_valence_band_eV": 1.84, "below_conduction_band_eV": 3.61}, {"charges": "+1/0", "rests_on": "the carrier's orbital in the distorted cell without it, which avoids self-interaction", "above_valence_band_eV": 1.94, "below_conduction_band_eV": 3.51, "kind": "hole localised at the defect"}, {"charges": "0/-1", "above_valence_band_eV": 5.14, "below_conduction_band_eV": 0.31}], "formation_energy_with_fermi_level_at_valence_band_top_eV": {"+6": -4.37, "+5": -3.55, "+4": -3.38, "+3": -1.61, "+2": -1.04, "+1": 0.8, "0": 2.74, "-1": 7.88, "-2": 13.59}, "formation_energy_with_fermi_level_in_mid_gap_eV": 2.74, "growth_for_these_energies": {"favours_the_defect": "most", "chemical_potentials_from_elements_at_0_K_eV": {"Se": 0.0, "O": -2.11}, "in_equilibrium_with": ["solid Dy₂O₂Se from the Materials Project"]}, "unpaired_electrons": {"+6": 0, "+4": 0, "+2": 0, "+1": 1, "0": 0, "-1": 1}, "capture_of_a_carrier": {"charge_before": 1, "captures": "electron", "zero_phonon_line_eV": 3.51, "relaxation_energy_eV": 1.18, "mean_phonon_energy_meV": 50, "huang_rhys_factor": 23.8, "classical_barrier_to_nonradiative_capture_eV": 1.15, "emission_peak_if_radiative_eV": 2.33, "emission_width_at_300_K_eV": 0.66}}, "bader_charges": {"method": "Bader's partition of r²SCAN's density in our DFT code, on VASP's structures and spins, in units of e. They are usually much smaller than formal charges. For these runs in our DFT code, VASP's structures were stretched evenly by 0.67% in length, to its own lattice for this crystal.", "by_the_cell's_charge": {"+6": {"guest": 1.9, "atom_that_it_replaces": -1.44, "nearest_neighbours": [{"element": "O", "count": 3, "mean_charge": -1.19, "in_the_perfect_crystal": -1.44}]}, "+4": {"guest": 0.79, "atom_that_it_replaces": -1.44, "nearest_neighbours": [{"element": "O", "count": 2, "mean_charge": -1.17, "in_the_perfect_crystal": -1.44}]}, "+2": {"guest": -0.31, "atom_that_it_replaces": -1.44, "nearest_neighbours": [{"element": "O", "count": 1, "mean_charge": -1.19, "in_the_perfect_crystal": -1.44}]}, "0": {"guest": -1.23, "atom_that_it_replaces": -1.44, "nearest_neighbours": [{"element": "Dy", "count": 4, "mean_charge": 2.09, "in_the_perfect_crystal": 2.16}, {"element": "O", "count": 2, "mean_charge": -1.43, "in_the_perfect_crystal": -1.44}]}, "−1": {"guest": -1.25, "atom_that_it_replaces": -1.44, "nearest_neighbours": [{"element": "Dy", "count": 4, "in_the_perfect_crystal": 2.16}, {"element": "O", "count": 3, "mean_charge": -1.44, "in_the_perfect_crystal": -1.44}]}}}, "second_code": {"method": "Our DFT code repeated the stable states in r²SCAN as single points on VASP's structures and spins, with its own PAW files and its own energies of the elements. It then searched each for a lower electronic state, with the spin free and the atoms held. The structures, the band edges, any change in a larger supercell and any hydrogen-like estimate are taken from the first calculation, so those aren't checked. For these runs in our DFT code, VASP's structures were stretched evenly by 0.67% in length, to its own lattice for this crystal. For a localised carrier only the closed shell at its structure was repeated, since its energy is taken from that.", "levels_above_valence_band": {"(+6/+4)": {"VASP_eV": 0.49, "dft_eV": 0.56, "difference_as_percent_of_the_gap": 1.2}, "(+4/+2)": {"VASP_eV": 1.17, "dft_eV": 1.18, "difference_as_percent_of_the_gap": 0.2}, "(+2/+1)": {"VASP_eV": 1.84, "dft_eV": 1.85, "difference_as_percent_of_the_gap": 0.2}, "(+1/0)": {"VASP_eV": 1.94, "dft_eV": 1.85, "difference_as_percent_of_the_gap": -1.6}, "(0/−1)": {"VASP_eV": 5.14, "dft_eV": 5.07, "difference_as_percent_of_the_gap": -1.4}}, "formation_energy_from_the_elements_in_mid_gap": {"VASP_eV": 5.24, "dft_eV": 4.85, "difference_as_percent": -7.4}, "search_by_charge": {"+6": "It found no state more than 0.05 eV lower.", "+4": "It found no state more than 0.05 eV lower.", "+2": "It found no state more than 0.05 eV lower.", "0": "It found no state more than 0.05 eV lower.", "−1": "It found no state more than 0.05 eV lower."}}, "g0w0": {"method": "Our DFT code ran G₀W₀ from r²SCAN, without spin–orbit coupling, on the host's own cell, with a k-mesh of 2×2×2, and on the defect's closed shells, with the supercell's 80 sites and one k-point. A closed shell's quasiparticle gives the level with the atoms held, and our own code corrects that for the cell's size, taking its charge as a point. VASP's energy of the relaxation that follows is added where an electron leaves, and subtracted where one arrives. A level that takes several electrons at once is the mean of its steps. These levels weren't converged in the cell's size or checked against measurements, and a d or f level can depend strongly on the functional from which G₀W₀ starts.", "host's_gap_eV": 5.9, "levels": {"(+6/+4)": {"r²SCAN's_level_as_percent_of_HSE06's_gap": 9, "G₀W₀'s_level_above_its_valence_band_eV": 0.43, "as_percent_of_its_gap": 7, "steps": [{"from_charge": 6, "to_charge": 5, "G₀W₀'s_level_with_the_atoms_held_eV": 3.05, "change_in_a_larger_supercell_eV": 0.23}, {"from_charge": 4, "to_charge": 5, "G₀W₀'s_level_with_the_atoms_held_eV": -0.72, "change_in_a_larger_supercell_eV": 0.11}]}, "(+4/+2)": {"r²SCAN's_level_as_percent_of_HSE06's_gap": 21, "G₀W₀'s_level_above_its_valence_band_eV": 1.15, "as_percent_of_its_gap": 19, "steps": [{"from_charge": 4, "to_charge": 3, "G₀W₀'s_level_with_the_atoms_held_eV": 3.52, "change_in_a_larger_supercell_eV": -0.03}, {"from_charge": 2, "to_charge": 3, "G₀W₀'s_level_with_the_atoms_held_eV": -0.26, "r²SCAN's_relaxation_energy_eV": 0.61, "change_in_a_larger_supercell_eV": -0.1}]}}}}, "HSE06": {"method": {"name": "HSE06 supercell at one k-point, with the atoms relaxed from where r²SCAN left them after a search in PBEsol, and corrected for its size, with r²SCAN's changes of energy in a larger supercell of 160 atoms", "program": "Our DFT code, after the semilocal runs in VASP 6.6.1, with our own scripts for the search, the relaxations and the size correction", "known_error": "As it's run here, against 18 measured levels of s and p elements on a site (13 in Si or Ge), this method was 0.08 eV off on average, or 9% of the gap (36% at worst), and mostly too high, where guessing mid-gap is 32% off. That passed our mark. The tests of the method as it's run here weren't blind: the calculation, and our rules for which values count, were refined after results on those cases had been seen, though nothing was fitted to them. It usually binds a localised hole less deeply than the study in r²SCAN does."}, "values": {"host_band_gap_eV": 5.46, "stable_charges": [6, 4, 2, 0, -1], "further_charges_may_be_stable": true, "transition_levels": [{"charges": "+6/+4", "above_valence_band_eV": 0.55, "below_conduction_band_eV": 4.92}, {"charges": "+4/+2", "above_valence_band_eV": 1.25, "below_conduction_band_eV": 4.21}, {"charges": "+2/0", "above_valence_band_eV": 1.89, "below_conduction_band_eV": 3.57}, {"charges": "0/-1", "above_valence_band_eV": 5.14, "below_conduction_band_eV": 0.32}]}}, "DD-RSH-CAM": {"method": {"name": "DD-RSH-CAM supercell at one k-point, with the atoms relaxed from where r²SCAN left them after a search in PBEsol, and corrected for its size, with r²SCAN's changes of energy in a larger supercell of 160 atoms", "program": "Our DFT code, after the semilocal runs in VASP 6.6.1, with our own scripts for the search, the relaxations and the size correction", "known_error": "As it's run here, against 16 measured levels of s and p elements on a site (13 in Si or Ge), this method was 0.10 eV off on average, or 10% of the gap (42% at worst), and mostly too high, where guessing mid-gap is 31% off. That passed our mark. It gave no value for 2 more. The tests of the method as it's run here weren't blind: the calculation, and our rules for which values count, were refined after results on those cases had been seen, though nothing was fitted to them. Localised holes have come out over 1 eV too deep, which for Li in MgO is over 150% of the measured depth."}, "values": {"host_band_gap_eV": 6.73, "stable_charges": [6, 4, 2, 0, -1, -2], "further_charges_may_be_stable": true, "transition_levels": [{"charges": "+6/+4", "above_valence_band_eV": 1.53, "below_conduction_band_eV": 5.2}, {"charges": "+4/+2", "above_valence_band_eV": 2.19, "below_conduction_band_eV": 4.54}, {"charges": "+2/0", "above_valence_band_eV": 2.81, "below_conduction_band_eV": 3.91}, {"charges": "0/-1", "above_valence_band_eV": 6.07, "below_conduction_band_eV": 0.66}, {"charges": "-1/-2", "above_valence_band_eV": 6.66, "below_conduction_band_eV": 0.06}]}}}, "formation_energy_from_the_elements_in_mid_gap": {"about": "The guest comes from its element at 0 K, and any atom that it replaces returns to its own, so no compound limits their chemical potentials. The Fermi level is in the middle of HSE06's gap, and each method has its own lowest charge there. The elements have r²SCAN's structures and magnetic orders in each method, but for weak moments and moves worth under 0.05 eV, and any change that r²SCAN found in a larger supercell is added in each. Unless it's noted otherwise, the r²SCAN and rev-vdW-DF2 values are VASP's, shifted by our DFT code's difference from it on single points in r²SCAN. The HSE06 value comes from the same code and supercells as its levels, with no dispersion forces. The rev-vdW-DF2 value comes from single points in VASP on r²SCAN's structures and spins, at each charge within 0.5 eV of the lowest in r²SCAN. HSE06's and rev-vdW-DF2's formation energies haven't been checked against measurements. The shift of VASP's values is 0.39 eV downwards.", "r²SCAN": {"program": "VASP, shifted towards our DFT code", "charge": 0, "energy_eV": 4.85}, "HSE06": {"no_value": "It isn't settled in this method."}, "rev-vdW-DF2": {"program": "VASP, shifted towards our DFT code", "charge": 0, "energy_eV": 4.95}, "agreement": {"on_the_sign": "they agree", "spread_eV": 0.1, "spread_as_percent_of_the_mean_size": 2}}, "explaining_quantities": {"about": "These are for the first supercell, and the charges that came out stable, except those whose energy is only an estimate. Each functional relaxes from the last one's structure, and stops once it's predicted to gain under 8 meV more (16 in r²SCAN, after its first step), so distances may be a few hundredths of an Å off its own minimum, or still the last one's. One k-point can split bonds that should be equal, by as much as 6% for a soft centre in a narrow gap, and so a splitting of that size doesn't show a real distortion. A guest's move off its site may be false too. Orbitals are Kohn–Sham ones at the supercell's one k-point, which misses the band edges, and count from that functional's own valence-band top with no correction for the cell's charge, so they aren't transition levels. The nearest atoms needn't all be bonded.", "host_band_edges_on_r²SCAN's_structure_with_the_mean_potentials_aligned": {"r²SCAN": {"valence_band_top_eV": 0.0, "conduction_band_bottom_eV": 4.52}, "HSE06": {"valence_band_top_eV": -0.75, "conduction_band_bottom_eV": 4.7}}, "host_static_permittivity_in_r²SCAN_principal_values": [12.7, 12.7, 12.7], "r²SCAN": {"moments_and_shares": "within VASP's atomic spheres", "nearest_atoms_of_the_replaced_atom_Å": {"Dy": [2.25, 2.26, 2.28, 2.34]}, "by_charge": {"+6": {"nearest_atoms_Å": {"O": [2.91]}, "guest_off_its_site_Å": 2.4, "largest_move_of_a_host_atom_Å": 1.36, "the_cell's_moment_μB": 0, "highest_filled_orbital": {"eV": -0.15, "percent_on_the_guest": 0}, "lowest_empty_orbital": {"eV": 2.84, "percent_on_the_guest": 34}}, "+4": {"nearest_atoms_Å": {"O": [1.8], "Dy": [2.81, 3.13]}, "guest_off_its_site_Å": 2.03, "largest_move_of_a_host_atom_Å": 1.54, "the_cell's_moment_μB": 0, "highest_filled_orbital": {"percent_on_the_guest": 30}, "lowest_empty_orbital": {"eV": 2.79, "percent_on_the_guest": 28}}, "+2": {"nearest_atoms_Å": {"O": [1.89, 2.73], "Dy": [2.66, 2.82]}, "guest_off_its_site_Å": 1.35, "largest_move_of_a_host_atom_Å": 0.43, "the_cell's_moment_μB": 0, "highest_filled_orbital": {"eV": 0.2, "percent_on_the_guest": 25}, "lowest_empty_orbital": {"eV": 2.88, "percent_on_the_guest": 33}}, "+1": {"nearest_atoms_Å": {"O": [2.42, 2.98], "Dy": [2.57, 2.7, 2.71]}, "guest_off_its_site_Å": 0.82, "largest_move_of_a_host_atom_Å": 0.49, "percent_of_the_trapped_carrier_on_the_guest": 33}, "0": {"nearest_atoms_Å": {"Dy": [2.6, 2.61, 2.85], "O": [2.84, 3.0, 3.2]}, "guest_off_its_site_Å": 0.52, "largest_move_of_a_host_atom_Å": 0.43, "the_cell's_moment_μB": 0, "highest_filled_orbital": {"eV": 0.96, "percent_on_the_guest": 35}, "lowest_empty_orbital": {"eV": 4.85, "percent_on_the_guest": 1}}, "-1": {"nearest_atoms_Å": {"Dy": [2.64, 2.67, 2.83], "O": [2.87, 3.01, 3.12]}, "guest_off_its_site_Å": 0.51, "largest_move_of_a_host_atom_Å": 0.5, "the_cell's_moment_μB": 1, "moment_on_the_guest_μB": 0.01, "highest_filled_orbital": {"eV": 3.49, "percent_on_the_guest": 2}, "lowest_empty_orbital": {"eV": 4.79, "percent_on_the_guest": 1}}}}, "HSE06": {"moments_and_shares": "Hirshfeld's and Voronoi's, in our DFT code", "nearest_atoms_of_the_replaced_atom_Å": {"Dy": [2.25, 2.26, 2.28, 2.34]}, "by_charge": {"+6": {"nearest_atoms_Å": {"O": [1.71, 2.91]}, "guest_off_its_site_Å": 2.41, "largest_move_of_a_host_atom_Å": 1.39, "the_cell's_moment_μB": 0, "highest_filled_orbital": {"eV": -0.15, "percent_on_the_guest": 0}, "lowest_empty_orbital": {"eV": 4.12, "percent_on_the_guest": 28}}, "+4": {"nearest_atoms_Å": {"O": [3.12], "Dy": [2.8]}, "guest_off_its_site_Å": 2.01, "largest_move_of_a_host_atom_Å": 1.56, "the_cell's_moment_μB": 0, "highest_filled_orbital": {"eV": 0.49, "percent_on_the_guest": 39}, "lowest_empty_orbital": {"eV": 4.11, "percent_on_the_guest": 30}}, "+2": {"nearest_atoms_Å": {"O": [1.84, 2.75], "Dy": [2.66, 2.82]}, "guest_off_its_site_Å": 1.35, "largest_move_of_a_host_atom_Å": 0.42, "the_cell's_moment_μB": 0, "highest_filled_orbital": {"eV": 0.33, "percent_on_the_guest": 37}, "lowest_empty_orbital": {"eV": 4.13, "percent_on_the_guest": 39}}, "0": {"nearest_atoms_Å": {"Dy": [2.59, 2.63, 2.85], "O": [2.8, 2.99, 3.17]}, "guest_off_its_site_Å": 0.54, "largest_move_of_a_host_atom_Å": 0.42, "the_cell's_moment_μB": 0, "highest_filled_orbital": {"eV": 1.19, "percent_on_the_guest": 47}, "lowest_empty_orbital": {"eV": 5.82, "percent_on_the_guest": 1}}, "-1": {"nearest_atoms_Å": {"Dy": [2.64, 2.65, 2.83], "O": [2.82, 3.0, 3.1]}, "guest_off_its_site_Å": 0.53, "largest_move_of_a_host_atom_Å": 0.47, "the_cell's_moment_μB": 1, "moment_on_the_guest_μB": 0.01, "highest_filled_orbital": {"eV": 4.12, "percent_on_the_guest": 2}, "lowest_empty_orbital": {"eV": 5.8, "percent_on_the_guest": 1}}}}, "DD-RSH-CAM": {"moments_and_shares": "Hirshfeld's and Voronoi's, in our DFT code", "nearest_atoms_of_the_replaced_atom_Å": {"Dy": [2.25, 2.26, 2.28, 2.34]}, "by_charge": {"+6": {"nearest_atoms_Å": {"O": [1.68, 2.94]}, "guest_off_its_site_Å": 2.4, "largest_move_of_a_host_atom_Å": 1.4, "the_cell's_moment_μB": 0, "highest_filled_orbital": {"eV": -0.15, "percent_on_the_guest": 0}, "lowest_empty_orbital": {"eV": 5.55, "percent_on_the_guest": 25}}, "+4": {"nearest_atoms_Å": {"Dy": [2.81, 3.13]}, "guest_off_its_site_Å": 2.01, "largest_move_of_a_host_atom_Å": 1.56, "the_cell's_moment_μB": 0, "highest_filled_orbital": {"eV": 0.72, "percent_on_the_guest": 44}, "lowest_empty_orbital": {"eV": 5.55, "percent_on_the_guest": 26}}, "+2": {"nearest_atoms_Å": {"O": [1.82, 2.79], "Dy": [2.64, 2.82]}, "guest_off_its_site_Å": 1.37, "largest_move_of_a_host_atom_Å": 0.44, "the_cell's_moment_μB": 0, "highest_filled_orbital": {"eV": 0.49, "percent_on_the_guest": 42}, "lowest_empty_orbital": {"eV": 5.58, "percent_on_the_guest": 38}}, "0": {"nearest_atoms_Å": {"Dy": [2.6, 2.63, 2.86], "O": [2.81, 2.99, 3.18]}, "guest_off_its_site_Å": 0.55, "largest_move_of_a_host_atom_Å": 0.43, "the_cell's_moment_μB": 0, "highest_filled_orbital": {"eV": 1.43, "percent_on_the_guest": 51}, "lowest_empty_orbital": {"eV": 7.13, "percent_on_the_guest": 1}}, "-1": {"nearest_atoms_Å": {"Dy": [2.64, 2.66, 2.85], "O": [2.83, 3.0, 3.1]}, "guest_off_its_site_Å": 0.54, "largest_move_of_a_host_atom_Å": 0.48, "the_cell's_moment_μB": 1, "moment_on_the_guest_μB": 0.01, "highest_filled_orbital": {"eV": 4.58, "percent_on_the_guest": 2}, "lowest_empty_orbital": {"eV": 7.11, "percent_on_the_guest": 1}}, "-2": {"nearest_atoms_Å": {"Dy": [2.63, 2.69, 2.83], "O": [2.83, 3.0, 3.06]}, "guest_off_its_site_Å": 0.53, "largest_move_of_a_host_atom_Å": 0.51, "the_cell's_moment_μB": 0, "highest_filled_orbital": {"eV": 5.22, "percent_on_the_guest": 2}, "lowest_empty_orbital": {"eV": 7.19, "percent_on_the_guest": 1}}}}}, "structure": {"host": {"relaxed_in": "r²SCAN", "relaxed_by": "VASP 6.6.1", "cell": {"a": 10.599}, "sites": [["Dy", "8a", 0, 0, 0], ["Dy", "24d", 0.2823, 0, 0.25], ["O", "48e", 0.0986, 0.1412, 0.6295]], "starting_structure": "a calculated one from the Materials Project"}, "defect_in_r²SCAN": {"supercell_vectors_Å": [[0.0, 0.0, -10.599], [0.0, 10.599, 0.0], [10.599, 0.0, 0.0]], "the_16_nearest_atoms_from_the_guest_by_charge_Å": {"+6": [["O", -0.09, -1.69, 0.33], ["O", 0.0, 0.21, -1.71], ["O", -1.68, 0.4, 0.17], ["O", -0.12, 0.09, 2.9], ["Dy", -1.83, -1.05, 2.07], ["O", 0.29, 2.92, 0.4], ["Dy", -1.44, 2.39, -1.01], ["Dy", 1.16, 1.88, 2.18], ["Dy", 1.9, -1.67, -1.82], ["O", 2.74, -2.18, 0.13], ["O", 0.02, -2.52, -2.44], ["O", 2.74, 0.27, -2.29], ["Dy", -1.51, -3.24, -0.99], ["O", -2.97, -2.29, 0.52], ["Dy", 1.34, 1.84, -3.24], ["Dy", -1.15, -1.01, -3.7]], "+4": [["O", -0.65, -1.56, 0.6], ["O", -0.77, 0.49, -1.55], ["Dy", 1.64, -1.59, -1.64], ["Dy", -2.36, -0.64, 1.94], ["Dy", 0.58, 2.02, 2.33], ["O", 2.29, -2.14, 0.36], ["Dy", -2.0, 2.33, -0.69], ["O", 2.2, 0.42, -2.24], ["O", -0.26, 3.12, 0.61], ["O", -0.36, -2.28, -2.21], ["O", -0.68, 0.3, 3.13], ["O", -3.2, 0.67, 0.27], ["Dy", -1.98, -3.04, -0.82], ["Dy", 0.78, 1.99, -3.08], ["Dy", 3.12, -0.83, 1.98], ["Dy", 0.78, -3.41, 1.58]], "+2": [["O", -1.22, 1.25, 0.71], ["Dy", -0.3, 0.3, 2.63], ["O", 1.15, -1.33, -2.08], ["Dy", -0.38, -2.63, -0.95], ["Dy", 2.67, 0.08, -0.99], ["O", 1.4, 1.62, -2.0], ["O", -1.88, -1.15, -1.98], ["Dy", -0.16, 2.96, -0.87], ["Dy", -0.25, 0.23, -3.09], ["Dy", -2.98, 0.5, -0.86], ["O", -1.61, 1.81, -2.23], ["O", -1.66, -1.39, 3.08], ["Dy", 2.12, -2.47, 1.9], ["O", 1.27, -1.04, 3.4], ["O", 1.13, 1.91, 3.09], ["O", 3.54, -1.28, 0.64]], "+1": [["O", -1.63, 1.72, 0.46], ["Dy", -0.68, 0.69, 2.38], ["Dy", 2.33, 0.35, -1.31], ["Dy", -0.6, -2.3, -1.29], ["O", 0.86, -1.08, -2.64], ["O", 1.03, 1.88, -2.23], ["O", -2.12, -0.81, -2.21], ["Dy", 1.76, -2.09, 1.61], ["Dy", -0.5, 3.18, -1.05], ["O", 0.91, -0.7, 3.19], ["O", 3.27, -1.0, 0.34], ["Dy", -0.55, 0.53, -3.38], ["Dy", -3.2, 0.83, -1.06], ["O", 0.94, -3.4, -0.04], ["O", -1.99, -1.06, 2.82], ["O", -1.93, -3.16, 0.35]], "0": [["Dy", -0.92, 0.94, 2.2], ["Dy", 2.13, 0.53, -1.38], ["Dy", -0.76, -2.08, -1.38], ["O", -1.94, 2.04, 0.38], ["Dy", 1.55, -1.87, 1.5], ["O", 0.65, -0.87, -2.8], ["O", 0.81, 2.08, -2.29], ["O", 0.69, -0.47, 3.12], ["O", 3.15, -0.82, 0.27], ["O", -2.3, -0.59, -2.26], ["O", 0.74, -3.25, -0.12], ["Dy", -0.73, 3.34, -1.07], ["Dy", -0.76, 0.75, -3.45], ["O", -2.2, -0.82, 2.74], ["O", -2.12, -2.94, 0.27], ["Dy", -3.37, 1.07, -1.09]], "-1": [["Dy", -1.0, 0.9, 2.18], ["Dy", -0.82, -2.1, -1.37], ["Dy", 2.14, 0.58, -1.48], ["Dy", 1.5, -1.89, 1.49], ["O", -2.0, 2.02, 0.39], ["O", 0.6, -0.9, -2.81], ["O", 0.63, 2.06, -2.26], ["O", 0.62, -0.51, 3.12], ["O", 3.11, -0.86, 0.27], ["O", -2.36, -0.62, -2.26], ["O", 0.68, -3.27, -0.12], ["Dy", -0.8, 3.32, -1.07], ["Dy", -0.82, 0.72, -3.44], ["O", 2.99, 2.02, -0.07], ["O", -2.27, -0.85, 2.75], ["O", -2.18, -2.96, 0.27]]}}}, "notes": {"on all the methods": ["Charges from +6 to −2 were calculated, in a supercell of 80 atoms whose images lie 10.6 Å apart. There, at one mean-value k-point, away from Γ, VASP relaxed 175 defect structures with PBEsol, and then, with r²SCAN, the best at each charge that the defect held. A relaxation stops, often at its first step in the second functional, once it is predicted to gain under 4 meV more in the first or 8 meV in the second (16 after its first step), and that gain is counted. One that runs out of steps may have up to 50 meV left. The size correction (after Kumagai and Oba) uses a static permittivity of 12.7. Of the structures in PBEsol, 80 began from random distortions, at charges of +6, +5, +4, +2, +1, 0, −1 and −2, and two of these came to no usable end. Where PBEsol left other forms near the best there, the lowest few were relaxed in r²SCAN too. Last, 18 in PBEsol began from the best structure of a nearby charge, which led to a lower state at a charge of +4. That stage, with its finds carried to nearby charges, lowered the first supercell's own state by 0.14 eV at +4. Since the first supercell's size can decide between close structures, four more of them, at charges of +6 and +4, were relaxed in r²SCAN in a larger one too. So was one that came of relaxing a winner's structure at a nearby charge in the first supercell, at a charge of +5. For the charge +6 such a structure lies 0.72 eV (13% of HSE06's gap) below the earlier choice there, and 0.03 eV below it in the first supercell. It takes that one's place in both cells. A structure that was replaced didn't go on to the hybrids, in which it could be the lower.", "No charge more positive than +6 was calculated, though it may reach one, so a level may be missing, and the formation energy too high.", "An electron that might trap itself beside it wasn't sought.", "Only the nearest neighbours are listed, so longer bonds may be left out.", "Every value leaves out spin–orbit coupling, which in r²SCAN narrows the host's gap by 0.02 eV (0%).", "The host was relaxed with its symmetry kept. On a coarser k-mesh that both codes took, VASP's gap with the supercell's PAW files differs from our DFT code's in HSE06 by +0.041 eV (+0.7%), and in DD-RSH-CAM by +0.044 eV (+0.7%). The conduction-band bottom is set by our DFT code's gap, so depths below it from VASP's cells would change by as much against VASP's own.", "DD-RSH-CAM's share of exact exchange comes from the electronic permittivity in r²SCAN, and wasn't made self-consistent. Fitted to the screening in the random-phase approximation on r²SCAN's bands, its inverse range is 1.41 Å⁻¹.", "The search can still miss a lower structure. In 91 settled defects of a random sample, twelve further random starting structures at each charge that they held lowered the least energy at some Fermi level by over 0.1 eV in 11, in r²SCAN's first supercell. The median of those falls was 0.4 eV (17% of the gap), and the largest 1.9 eV. Counting unstable charges too, 27 of 424 states fell by over 0.1 eV. This record's values include no such further random structures.", "Our DFT code ran the hybrids, and any G₀W₀, on VASP's lattice, where its own r²SCAN has this crystal under a pressure of 3.3 GPa. ", "At a charge of +4, the search's last stage replaced its earlier state, for a gain of under 0.5 eV. That earlier state could still be the lower in a larger supercell or a hybrid.", "To scale any error here, 0.1 eV is 1.8% of this crystal's gap in HSE06. The tests and other runs of ours that the methods' notes cite mostly used earlier builds of the programs."], "on r²SCAN": ["Aligned by the mean electrostatic potential, HSE06's valence-band top lies 0.75 eV below r²SCAN's, and its conduction-band bottom 0.18 eV above r²SCAN's, whose gap is 4.52 eV with the supercell's settings. The 4f electrons of Dy are held in the core, so any band edge, level or trapping that they would bring is left out. Unless it is said below, a deep level stays put while those edges move, so its depth changes by that edge's shift.", "With r²SCAN, VASP also relaxed the states that are stable or nearly so in a larger supercell, of 160 atoms whose images lie 15.0 Å apart, and corrected them likewise. That changed their energies by −0.19 eV at +6, +0.04 eV at +5, +0.15 eV at +4, +0.12 eV at +3, +0.03 eV at +2, −0.04 eV at +1, −0.05 eV at +1 with the hole trapped, −0.06 eV at 0, −0.01 eV at −1 and +0.07 eV at −2. The results include those changes, while the structures and the relaxation that follows a capture are the first cell's. Any other charge takes the change of the nearest one that was repeated without a trapped carrier, or of that one's earlier structure where the larger cell chose another. Counting from the valence-band top, and with the structures that the larger cell chose, the first cell alone gave (+6/+4) at 0.32 eV; (+4/+2) at 1.23 eV; (+2/+1) at 1.91 eV; (+1/0) at 1.95 eV; (0/−1) at 5.09 eV. A still larger cell might move (+6/+4) by up to as much again, either way.", "The level (+6/+4) takes more than one electron at once (negative U), and there the charge +5 lies 0.33 eV higher. The level (+4/+2) takes more than one electron at once (negative U), and there the charge +3 lies 0.61 eV higher. At the level (+1/0) the hole is localised on and around one Se (one with 7 Dy neighbours). Its energy is taken from the orbital that it empties, in the distorted cell with that orbital filled, since r²SCAN would spread it out, and moves with the valence-band top from r²SCAN to HSE06.", "At a charge of +2, it has 1 O at 1.89 Å, where O had 4 Dy at 2.25 to 2.34 Å (of which 4 Dy are now 2.66 to 3.76 Å away), and lies 1.3 Å off the site. At a charge of +6, it has 3 O at 1.73 Å, where O had 4 Dy at 2.25 to 2.34 Å (of which 4 Dy are now 3.10 to 4.54 Å away), and lies 2.4 Å off the site, and one Dy atom has moved 1.4 Å away from the defect's site. At a charge of +1 the defect has the localised hole. 33% of its orbital is on one Se, with 32% on one O and 8% on one Dy, up to 4.6 Å away. The Se moves 0.31 Å relative to those neighbours.", "At a charge of +1 the defect can capture an electron from the conduction-band bottom, which frees 3.51 eV. The atoms then move, by 3.9 amu^½ Å in mass-weighted distance, and give 1.18 eV to phonons, so the emission peaks at 2.33 eV. Of that relaxation, 0.31 eV is the correction for the cell's size, mostly for the ions' polarisation beyond it. The motion and its forces are only those within the cell. By the forces that set off that motion, the phonons' mean energy is 50 meV, and so the Huang–Rhys factor is 24. That makes the band 0.57 eV wide at half its height in the cold, and 0.66 eV at 300 K. The two states' parabolas cross 1.1 eV up, which is the classical barrier to capture without light. Any error in HSE06's gap passes into these energies. Stiff modes rule the phonons' mean energy, so the Huang–Rhys factor is a lower bound. In our tests of an earlier version of this method in GaN, emission peaks were 0.15 to 0.9 eV too low, or 4 to 26% of its gap.", "At a charge of +6 the correction for the cell's size is 5.3 eV. It takes the charge as a point, and hasn't been tested here at so high a charge, so what rests on that state is less sure than usual.", "By this method a hole also traps itself in the perfect crystal, by 0.48 eV, so no more than the rest of its depth binds it to the defect.", "O₂ is taken as no richer than at 1000 K and 1 bar, and all else is at 0 K. With the Fermi level less than 0.85 eV above the valence-band top its energy is below zero, so it would form until it had pushed the Fermi level back.", "The size correction reaches 5.3 eV in the first supercell, so the energy at a charge of +6, +5 and +4 is less sure. The level (+6/+4) lies inside r²SCAN's own valence band, and would leave the gap if it moved with that edge to HSE06's. By this method, the last hole at a charge of +6 is bound hardly more deeply, if at all, than one that traps itself in the perfect crystal, which gains 0.48 eV with its self-interaction avoided. So it may belong or pass to the host, and that charge may not be stable. The charge +1 is stable by only 0.05 eV, which is within this method's error, so it may not be stable at all. HSE06 often makes so wide a gap too narrow, by a few tenths of an eV or, in the widest, by over 2 eV, so levels may lie further from one edge or both than is given, and one just inside the true gap may be missed. The edges' error also passes into the formation energies of charged states, and of those with a shallow or localised carrier.", "The chemical potentials rest on energies at 0 K in r²SCAN, by our DFT code, of the elements, the host and any competing phases, each relaxed within its symmetry and searched for lower magnetic states in small cells. Those phases were picked from lists of known and predicted crystals by earlier calculations and learned potentials' estimates, so one may have been missed. Unmeasured cells that seem to be only the host with a little of the guest weren't counted.", "The formation energy depends only on the difference between the two chemical potentials, and other pairs may give the same.", "The potentials depend on a compound of which our lists have no measured structure. If it isn't really so stable, the defect would usually cost less.", "In our DFT code's runs too the 4f electrons of Dy were held in the core, which can put a potential that is counted from the metal some tenths of an eV off.", "Between the charges 0 and −1 this Se's Bader charge changes by only 0.02 e, so the carriers that make that difference probably lie mostly on the host's atoms.", "At a charge of +4 and +6 it has moved so far that it is really an interstitial beside a vacancy."], "on HSE06": ["Our DFT code then relaxed the perfect cell and ten of the defect's structures in HSE06, on the same lattice. The perfect cell's atoms hardly moved. The valence-band top and the gap of 5.46 eV are HSE06's by our DFT code for the crystal's own cell, whose atoms were relaxed likewise, but on a k-mesh and with its symmetry kept. That widened the gap by 0.01 eV. The 4f electrons of Dy are held in the core, so any band edge, level or trapping that they would bring is left out.", "At each structure's end our DFT code searched for a lower electronic state, with the net spin free. The atoms were held in that search, so it can miss a state that is lower only once they have moved. For the states that count it found none more than 0.03 eV lower.", "With r²SCAN, VASP also relaxed the states that are stable or nearly so in a larger supercell, of 160 atoms whose images lie 15.0 Å apart, and corrected them likewise. That changed their energies by −0.19 eV at +6, +0.04 eV at +5, +0.15 eV at +4, +0.12 eV at +3, +0.03 eV at +2, −0.05 eV at +1, −0.06 eV at 0, −0.01 eV at −1 and +0.07 eV at −2. HSE06 wasn't run in that cell, and its energies at those charges are given the same changes. A still larger cell might move a level by up to as much again, either way. Any other charge takes the change of the nearest one that was repeated without a trapped carrier, or of that one's earlier structure where the larger cell chose another. Where its own hole is spread and not trapped, that state takes the change of the one without it.", "As the Fermi level rises through the gap, the defect's charge goes from +6 to +4, then +2, then 0, then −1. (+6/+4) lies 0.55 eV above the valence-band top and 4.92 eV below the conduction-band bottom. It takes more than one electron at once (negative U), and there the charge +5 lies 0.52 eV higher. (+4/+2) lies 1.25 eV above the valence-band top and 4.21 eV below the conduction-band bottom. It takes more than one electron at once (negative U), and there the charge +3 lies 0.71 eV higher. (+2/0) lies 1.89 eV above the valence-band top and 3.57 eV below the conduction-band bottom. It takes more than one electron at once (negative U), and there the charge +1 lies 0.11 eV higher. (0/−1) lies 5.14 eV above the valence-band top and 0.32 eV below the conduction-band bottom.", "Counting from the valence-band top, the study from r²SCAN's energies, in HSE06's gap of 5.45 eV on r²SCAN's structure, has (+6/+4) at 0.49 eV; (+4/+2) at 1.17 eV; (+2/+1) at 1.84 eV; (+1/0) at 1.94 eV; (0/−1) at 5.14 eV. That study's energy at a charge of +1 isn't plain r²SCAN's, whose self-interaction tends to spread a carrier. The trapped hole's energy is taken from its orbital, as calculated in the same structure without that carrier.", "At a charge of +2, it has 1 O at 1.84 Å, where O had 4 Dy at 2.25 to 2.34 Å (of which 4 Dy are now 2.66 to 3.77 Å away), and lies 1.4 Å off the site. At a charge of +6, it has 3 O at 1.70 Å, where O had 4 Dy at 2.25 to 2.34 Å (of which 4 Dy are now 3.08 to 4.54 Å away), and lies 2.4 Å off the site, and one Dy atom has moved 1.4 Å away from the defect's site.", "The defect's own relaxation in HSE06 gained 0.05 eV at +6, 0.09 eV at +5, 0.04 eV at +4, 0.04 eV at +3, 0.02 eV at +2, 0.02 eV at +1, 0.02 eV at 0, 0.02 eV at −1 and 0.02 eV at −2. With self-interaction taken out, the study in r²SCAN traps a hole 1.94 eV from the valence-band top, at a charge of +1. Methods can differ by half an eV or more on such a carrier, even on one structure.", "The following capture's numbers are only for information, and aren't settled, since one of its two states isn't counted as stable. At a charge of +2 the defect can capture an electron from the conduction-band bottom, which frees 3.47 eV. Of that relaxation, 0.32 eV is the correction for the cell's size, mostly for the ions' polarisation beyond it. The motion and its forces are only those within the cell. By the forces that set off that motion, the phonons' mean energy is 58 meV, and so the Huang–Rhys factor is 35. That makes the band 0.80 eV wide at half its height in the cold, and 0.89 eV at 300 K. The two states' parabolas cross 0.27 eV up, which is the classical barrier to capture without light. Any error in HSE06's gap passes into these energies. That isn't among the levels above, since the state at a charge of +1 misses being stable by 0.11 eV where it comes nearest.", "At a charge of +6 the correction for the cell's size is 4.3 eV. It takes the charge as a point, and hasn't been tested here at so high a charge, so what rests on that state is less sure than usual.", "In the study in r²SCAN, the last hole at a charge of +6 is bound hardly more deeply, if at all, than one that traps itself in the perfect crystal, which gains 0.48 eV with its self-interaction avoided. So it may belong or pass to the host, and that charge may not be stable. HSE06 often makes so wide a gap too narrow, by a few tenths of an eV or, in the widest, by over 2 eV, so levels may lie further from one edge or both than is given, and one just inside the true gap may be missed.", "At a charge of +4 and +6 it has moved so far that it is really an interstitial beside a vacancy."], "on DD-RSH-CAM": ["Our DFT code then relaxed the perfect cell and ten of the defect's structures in DD-RSH-CAM, on the same lattice. The perfect cell's atoms hardly moved. The valence-band top and the gap of 6.73 eV are DD-RSH-CAM's by our DFT code for the crystal's own cell, whose atoms were relaxed likewise, but on a k-mesh and with its symmetry kept. That narrowed the gap by 0.01 eV. The 4f electrons of Dy are held in the core, so any band edge, level or trapping that they would bring is left out. DD-RSH-CAM's share of exact exchange falls from 100% at short range to 25% at long range, which is the inverse of the crystal's electronic permittivity, and is half way between at 0.3 Å.", "At each structure's end our DFT code searched for a lower electronic state, with the net spin free. The atoms were held in that search, so it can miss a state that is lower only once they have moved. For the states that count it found none more than 0.03 eV lower.", "With r²SCAN, VASP also relaxed the states that are stable or nearly so in a larger supercell, of 160 atoms whose images lie 15.0 Å apart, and corrected them likewise. That changed their energies by −0.19 eV at +6, +0.04 eV at +5, +0.15 eV at +4, +0.12 eV at +3, +0.03 eV at +2, −0.05 eV at +1, −0.06 eV at 0, −0.01 eV at −1 and +0.07 eV at −2. DD-RSH-CAM wasn't run in that cell, and its energies at those charges are given the same changes. A still larger cell might move a level by up to as much again, either way. Any other charge takes the change of the nearest one that was repeated without a trapped carrier, or of that one's earlier structure where the larger cell chose another. Where its own hole is spread and not trapped, that state takes the change of the one without it.", "As the Fermi level rises through the gap, the defect's charge goes from +6 to +4, then +2, then 0, then −1, then −2. (+6/+4) lies 1.53 eV above the valence-band top and 5.20 eV below the conduction-band bottom. It takes more than one electron at once (negative U), and there the charge +5 lies 0.64 eV higher. (+4/+2) lies 2.19 eV above the valence-band top and 4.54 eV below the conduction-band bottom. It takes more than one electron at once (negative U), and there the charge +3 lies 0.80 eV higher. (+2/0) lies 2.81 eV above the valence-band top and 3.91 eV below the conduction-band bottom. It takes more than one electron at once, but there the charge +1 lies 0.09 eV higher, so near that a negative U isn't shown. (0/−1) lies 6.07 eV above the valence-band top and 0.66 eV below the conduction-band bottom. (−1/−2) lies 6.66 eV above the valence-band top and 0.06 eV below the conduction-band bottom.", "Counting from the valence-band top, the study from r²SCAN's energies, in HSE06's gap of 5.5 eV, has (+6/+4) at 0.49 eV; (+4/+2) at 1.17 eV; (+2/+1) at 1.84 eV; (+1/0) at 1.94 eV; (0/−1) at 5.14 eV. That puts (+6/+4) 4.96 eV, (+4/+2) 4.28 eV, (+2/+1) 3.61 eV, (+1/0) 3.51 eV and (0/−1) 0.31 eV below HSE06's conduction-band bottom. That study's energy at a charge of +1 isn't plain r²SCAN's, whose self-interaction tends to spread a carrier. The trapped hole's energy is taken from its orbital, as calculated in the same structure without that carrier.", "At a charge of +2, it has 1 O at 1.82 Å, where O had 4 Dy at 2.25 to 2.34 Å (of which 4 Dy are now 2.64 to 3.78 Å away), and lies 1.4 Å off the site.", "The defect's own relaxation in DD-RSH-CAM gained 0.16 eV at +6, 0.23 eV at +5, 0.09 eV at +4, 0.07 eV at +3, 0.06 eV at +2, 0.03 eV at +1, 0.02 eV at 0, 0.02 eV at −1 and 0.02 eV at −2. With self-interaction taken out, the study in r²SCAN traps a hole 1.94 eV from the valence-band top, at a charge of +1. Methods can differ by half an eV or more on such a carrier, even on one structure.", "The following capture's numbers are only for information, and aren't settled, since one of its two states isn't counted as stable. At a charge of +2 the defect can capture an electron from the conduction-band bottom, which frees 3.82 eV. Of that relaxation, 0.33 eV is the correction for the cell's size, mostly for the ions' polarisation beyond it. The motion and its forces are only those within the cell. By the forces that set off that motion, the phonons' mean energy is 59 meV, and so the Huang–Rhys factor is 35. That makes the band 0.81 eV wide at half its height in the cold, and 0.90 eV at 300 K. The two states' parabolas cross 0.39 eV up, which is the classical barrier to capture without light. Any error in DD-RSH-CAM's gap passes into these energies. This capture is at the level (+2/+1), 2.91 eV above the valence-band top and 3.82 eV below the conduction-band bottom. That isn't among the levels above, since the state at a charge of +1 misses being stable by 0.09 eV where it comes nearest. In that state, with one unpaired electron and 79% of the atoms' spin on one O and one Se, it has 1 O at 2.31 Å and 3 Dy at 2.57 to 2.71 Å, where O had 4 Dy at 2.25 to 2.34 Å (of which 1 Dy is now 3.24 Å away), and lies 0.9 Å off the site.", "That near the conduction-band bottom, and at so high a charge, (−1/−2) may not lie in the gap at all, given the error of the correction for the cell's size. At a charge of +6 the correction for the cell's size is 4.4 eV. It takes the charge as a point, and hasn't been tested here at so high a charge, so what rests on that state is less sure than usual.", "In the study in r²SCAN, the last hole at a charge of +6 is bound hardly more deeply, if at all, than one that traps itself in the perfect crystal, which gains 0.48 eV with its self-interaction avoided. So it may belong or pass to the host, and that charge may not be stable. In our tests on oxides of Zn, Cd or main-group metals, DD-RSH-CAM's gap was usually wider than the measured one, in nine of them by 0.7 eV on average. So this gap may be too wide, and levels may lie nearer one edge or both than is given.", "At a charge of +4 it has moved so far that it is really an interstitial beside a vacancy."]}, "run_times": ["HSE06 single point, with a search for lower states, in our DFT code, 2 runs (80 atoms): 390 to 587 s each on 8 vCPUs (AMD EPYC).", "HSE06 relaxation, with a search for lower states, in our DFT code, 11 runs (80 atoms): 262 to 4,037 s each on 8 vCPUs (AMD EPYC, Intel Xeon).", "HSE06 band edges of the host in our DFT code (40 atoms): 62 s on 16 vCPUs (AMD EPYC).", "HSE06 relaxation of the host's own cell in our DFT code (40 atoms): 125 s on 8 vCPUs (AMD EPYC).", "HSE06 band edges of the host in our DFT code (40 atoms): 200 s on 8 vCPUs (Intel Xeon).", "DD-RSH-CAM single point, with a search for lower states, in our DFT code, 2 runs (80 atoms): 574 to 1,325 s each on 8 vCPUs (AMD EPYC, Intel Xeon).", "DD-RSH-CAM relaxation, with a search for lower states, in our DFT code, 11 runs (80 atoms): 232 to 4,935 s each on 8 vCPUs (AMD EPYC, Intel Xeon).", "DD-RSH-CAM band edges of the host in our DFT code (40 atoms): 78 s on 16 vCPUs (AMD EPYC).", "DD-RSH-CAM relaxation of the host's own cell in our DFT code (40 atoms): 244 s on 8 vCPUs (AMD EPYC).", "DD-RSH-CAM band edges of the host in our DFT code (40 atoms): 572 s on 8 vCPUs (Intel Xeon).", "HSE06 single point of a reference in our DFT code, 2 runs (2 to 3 atoms): 10 to 26 s each on 8 vCPUs (AMD EPYC).", "r²SCAN single point, with a search for lower states, in our DFT code, 7 runs (80 atoms): 56 to 221 s each on 8 vCPUs (AMD EPYC).", "r²SCAN single point of a reference in our DFT code, 2 runs (2 to 3 atoms): 4 to 9 s each on 8 vCPUs (AMD EPYC).", "G₀W₀ of the host in our DFT code (40 atoms): 27 s on 16 vCPUs (Intel Xeon).", "G₀W₀ of a doped supercell in our DFT code, 3 runs (80 atoms): 92 s each on 16 vCPUs (AMD EPYC)."]}